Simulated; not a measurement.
{"formula": "SrCN2", "space_group": "R-3m", "property": "point defect", "of": {"defect": "Li on Sr's site"}, "method": {"name": "DD-RSH-CAM supercell at one k-point, with the atoms held where r²SCAN left them after a search in PBEsol, and corrected for its size", "program": "VASP 6.6.1, with our DFT code for the band gap and the permittivities, and pydefect 0.10.1 for the correction", "known_error": "Four deep acceptors' levels were 0.4 to 1.2 eV deeper than measured."}, "notes": ["Charges from +1 to −1 were calculated, in a supercell of 48 atoms whose images lie 9.7 Å apart. There, at one mean-value k-point, away from Γ, VASP relaxed five defect structures with PBEsol, and then, with r²SCAN, the best at each charge that the defect held. A relaxation stops, often at its first step in the second functional, once it is predicted to gain under 4 meV more in the first or 8 meV in the second, and that gain is counted. One that runs out of steps may have up to 50 meV left. The size correction (after Kumagai and Oba) uses a static permittivity of 6.2 to 9.5 by axis.", "The remaining notes are on the crystal's structure and ground state.", "The gap in r²SCAN is typically 20 to 30% too narrow, by our tests."], "caution": "Some of these results are doubtful; see the notes after them.", "structure": {"cell": {"a": 3.973, "c": 15.095}, "sites": [["Sr", "3a", 0, 0, 0], ["C", "3b", 0, 0, 0.5], ["N", "6c", 0, 0, 0.4185]], "relaxed_in": "r²SCAN", "starting_structure": "a measured one from the Crystallography Open Database"}, "values": {"host_band_gap_eV": 5.98, "stable_charges": [0, -1], "further_charges_may_be_stable": true, "transition_levels": [{"charges": "0/-1", "above_valence_band_eV": 1.58, "below_conduction_band_eV": 4.4}]}, "ground_state": {"method": "r²SCAN", "program": "our DFT code", "energy_above_hull_meV_per_atom": 0, "magnetic_order": "none"}, "notes_on_the_results": {"notes": ["VASP then ran DD-RSH-CAM on three of the defect's structures and on the perfect cell, with the atoms held. Those are the states that were stable in r²SCAN or might become so, and the hybrid hasn't tested any other charge. The valence-band top is the perfect cell's highest level, moved by r²SCAN's step from its k-point to the true top, and the gap of 6.0 eV is DD-RSH-CAM's by our DFT code. DD-RSH-CAM's share of exact exchange falls from 100% at short range to 33% at long range, which is the inverse of the crystal's electronic permittivity, and is half way between at 0.4 Å.", "As the Fermi level rises through the gap, the defect's charge goes from 0 to −1. (0/−1) lies 1.58 eV above the valence-band top and 4.40 eV below the conduction-band bottom. No positive state was found to be stable in the gap (but no starting structure put a second hole into the first one's distortion).", "Counting from the valence-band top, the study from r²SCAN's energies, in HSE06's gap of 4.4 eV, has (0/−1) at 1.28 eV. That puts (0/−1) 3.10 eV below HSE06's conduction-band bottom. That study's energy at a charge of 0 isn't plain r²SCAN's, whose self-interaction tends to spread a carrier. The trapped hole's energy is taken from its orbital, as calculated in the same structure without that carrier.", "At a charge of −1, it has 3 N at 2.07 to 2.11 Å, where Sr had 6 N at 2.63 Å (of which 3 N are now 3.53 to 3.63 Å away), and lies 0.9 Å off the site. At a charge of 0, with one unpaired electron and 80% of the atoms' spin on two N, it has 3 N at 2.07 to 2.12 Å, where Sr had 6 N at 2.63 Å (of which 3 N are now 3.36 to 3.57 Å away), and lies 0.8 Å off the site.", "With self-interaction taken out, the study in r²SCAN traps a hole 1.28 eV from the valence-band top, at a charge of 0. Methods can differ by half an eV or more on such a carrier, even on one structure.", "Places off the site weren't searched at a charge of −1, and so small an ion may lie lower at one. Only the nearest neighbours are listed, so longer bonds may be left out.", "Another form of this crystal is 1 meV per atom lower, so this one may be unstable to a distortion that this supercell can't hold."]}, "run_times": {"this_property": ["Our DFT code, r²SCAN DFPT permittivity and Born charges with their ground state (4 atoms, 196 k-points, further k-points of its own for the field's response): 9 s on 4 vCPUs (AMD EPYC).", "Our DFT code, RPA@r²SCAN dielectric matrix at one q-point with its ground state (4 atoms, 2×2×2 k-mesh, 617 empty bands, 150 eV screening cutoff): 5 s on 4 vCPUs (AMD EPYC).", "Our DFT code, DD-RSH-CAM single point (4 atoms, 108 k-points): 7 s on 16 vCPUs (AMD EPYC).", "Our DFT code, DD-RSH-CAM's screened stand-in single point with band energies (4 atoms, 108 k-points, bands at 2 k-points): 13 s on 16 vCPUs (AMD EPYC).", "Our DFT code, r²SCAN single point (4 atoms, 196 k-points): 4 s on 4 vCPUs (AMD EPYC).", "Our DFT code, HSE06 single point with band energies (4 atoms, 108 k-points, bands at 2 k-points): 7 s on 16 vCPUs (AMD EPYC).", "Our DFT code, r²SCAN single point with band energies (4 atoms, 320 k-points, bands at 4 k-points): 6 s on 4 vCPUs (AMD EPYC).", "Our DFT code, r²SCAN DFPT Γ-point phonons, permittivity and Born charges with their ground state (4 atoms, 196 k-points, further k-points of its own for the field's response): 16 s on 4 vCPUs (AMD EPYC).", "pydefect, finite-size charge corrections, 13 runs: 2 to 5 s each on 4 vCPUs (AMD EPYC), summing to 41 s.", "Its runs, timed or not, include those on the perfect crystal, and the semilocal search for the defect's structures."]}}